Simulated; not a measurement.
{"formula": "EuReH9", "space_group": "P6_3/mmc", "property": "relaxed structure and formation energy", "method": {"name": "r²SCAN", "program": "dft", "known_error": "On compounds other than oxides and halides in our tests, it missed measured formation enthalpies by 0.06 eV per atom and volumes by 1.6% on average. Its competing phases and elements may have used any of our builds. Put on one zero, their energies agreed within 0.13 meV per atom in nine of ten, but about one magnetic run in fifty ended in another state."}, "notes": ["A learned potential took the relaxation's first steps, and DFT finished it. No distortion of lower symmetry was looked for, except any that an order of spins or orbitals brings, so the crystal may be unstable against one.", "The values with spin–orbit coupling rest on a further run, with no atom moved and the spins started along c. All the others leave it out.", "The hull is built from a list of measured and predicted phases of these elements, in the same method. Most of those were relaxed by a learned potential and then loosely by DFT, which in a few left the potential's cell as it was.", "In our tests the cohesive energies of 22 transition metals missed by 0.4 eV per atom on average, and a compound carries its elements' errors in proportion.", "The formation energy leaves out zero-point energy, which matters with so much hydrogen.", "A label such as H1 counts that element's sites, in the structure's order.", "The formation energy is relative to distorted bcc Eu (antiferromagnetic in r²SCAN), hcp Re and H₂ molecules.", "r²SCAN can make the volume of a compound of divalent Eu 5% too small.", "With spin–orbit coupling a gap in r²SCAN is usually too narrow, so it needn't be nearer the real one than the gap without.", "r²SCAN can choose the wrong magnetic order, or give one to a crystal that really has none."], "caution": "Some of these results are doubtful; see the notes after them.", "structure": {"cell": {"a": 4.94, "c": 9.091}, "sites": [["Eu", "2a", 0, 0, 0], ["Re", "2c", "1/3", "2/3", 0.25], ["H", "6h", 0.1396, 0.2792, 0.25], ["H", "12k", 0.4745, 0.949, 0.1183]], "relaxed_in": "r²SCAN", "before_relaxation": {"source": "a guess, made by putting other elements into another crystal's structure, and relaxing or resizing it with learned potentials", "space_group": "P6_3/mmc", "cell": {"a": 4.944, "c": 9.031}, "sites": [["Eu", "2a", 0, 0, 0], ["Re", "2c", "1/3", "2/3", 0.25], ["H", "6h", 0.1391, 0.2782, 0.25], ["H", "12k", 0.4754, 0.9508, 0.1176]]}}, "values": {"formation_energy_eV_per_atom": -0.303, "energy_above_hull_meV_per_atom": 0, "cohesive_energy_eV_per_atom": 3.1, "band_gap_eV": 0.59, "gap_is_direct": true, "least_direct_gap_eV": 0.59, "density_g_per_cm3": 6.0, "volume_Å3_per_atom": 8.73, "magnetic_order": "ferromagnetic", "kind_of_order_is_decided_in_this_method": false, "net_moment_μB_per_formula_unit": 7.0, "formation_energy_with_spin_orbit_eV_per_atom": -0.294, "band_gap_with_spin_orbit_eV": 0.37, "dimensions_of_bonding": 3, "is_polar": false, "nearest_neighbours_Å": {"Re–H": 1.66, "Eu–H": 2.57}, "neighbours": {"Eu": "18 H (6 at 2.57 and 12 at 2.70 Å)", "Re": "9 H (3 at 1.66 and 6 at 1.70 Å) [ReH₉ tricapped trigonal prism]", "H1": "1 Re at 1.66 Å and 2 Eu at 2.57 Å", "H2": "1 Re at 1.70 Å and 2 Eu at 2.70 Å"}, "shortest_distances_of_other_pairs_Å": {"Eu–Re": 3.65}, "lowest_mixture_of_other_formulas": [{"formula": "H2", "share_of_atoms": 0.5}, {"formula": "Eu2ReH7", "space_group": "Fmm2", "share_of_atoms": 0.455, "formation_energy_eV_per_atom": -0.515, "structure_is_from": "our own calculations"}, {"formula": "Re", "share_of_atoms": 0.045}], "energy_above_that_mixture_meV_per_atom": -69}, "notes_on_the_results": {"notes": ["Through its 18 H, Eu shares faces with 2 Eu and 6 Re, and edges with 6 Eu. Through its 9 H, Re shares faces with 6 Eu.", "Another structure of this formula, one built by analogy with a form of BaReH₉, in space group Cmcm, lies 3 meV per atom above the crystal, which counts as a tie, and has nearly the same volume.", "The relaxed crystal is itself among the listed phases, one built by analogy with a form of BaReH₉.", "The magnetic order is undecided, since the lowest states are too close to rank with confidence.", "The gap depends on the order: in r²SCAN and on the same k-points, another state, with opposed spins and no net moment, has a gap that is 0.13 eV wider.", "The band gap is direct, at Γ. Both edges of the gap belong to the majority spin. r²SCAN puts europium's filled 4f states too high, so the real gap may be much wider than r²SCAN's."]}, "run_times": {"relaxation_and_ground_state": ["The learned potential PET-OMat, first guess at the structure, which DFT may not use (22 atoms): 11 s on 4 vCPUs (AMD EPYC).", "r²SCAN single point, 3 runs (22 atoms, spin-polarised): from 14 s (75 k-points) to 18 s (144 k-points, light settings) on 4 vCPUs (Intel Xeon), summing to 49 s.", "r²SCAN single point, 7 runs (spin-polarised): from 6 s (22 atoms, 256 k-points) to 26 s (44 atoms, 72 k-points, light settings) on 16 vCPUs, summing to 86 s.", "r²SCAN relaxation (22 atoms, 144 k-points, spin-polarised, 6 steps): 8 s on 16 vCPUs (AMD EPYC).", "r²SCAN single point with band energies, 2 runs (22 atoms, 256 k-points, spin-polarised): 7 s (bands at 84 k-points) and 10 s (bands at 3 k-points) on 16 vCPUs.", "r²SCAN single point with band energies (22 atoms, 75 k-points, bands at 8 k-points, spin-polarised): 14 s on 4 vCPUs (Intel Xeon).", "r²SCAN+SOC single point with band energies, 2 runs (22 atoms, 75 k-points): 6 s (bands at 8 k-points) and 14 s (with a search for the band edges over many further k-points) on 16 vCPUs.", "Together these used 40 vCPU-minutes."]}}